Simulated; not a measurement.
{"material": "amorphous Nb₁O₁.₅₂N₀.₆₅ on Ge", "family": "amorphous insulators on silicon, germanium and other cubic channels", "design": {"channel": "Ge", "host": "Nb", "guest": null, "share": 0.1, "nitrogen": 0.3}, "what": "one periodic stack of amorphous Nb₁O₁.₅₂N₀.₆₅ and Ge(001), with two interfaces", "formula": "Nb40Ge88N30O71", "method": "A stack is periodic, with two abrupt interfaces on Ge(001), and has no native oxide, interlayer, hydrogen or fixed charge. The insulator has just enough extra anions to take the electrons of the faces' cut bonds. The insulator was melted and quenched between the faces by the learned potential PET-MAD, with every mass set to 25 u, under restraints that keep the channel whole, its back bonds free of anions, the anions apart and the film unpolarised. Then r²SCAN relaxed it for up to about eight steps at one k-point, with the channel's inner planes held, and lined up the two sides by the potentials at their atoms. The insulator's edges are medians over 6 cells of the glass alone, which PET-MAD quenched and r²SCAN relaxed. They are from PBE0 with 1/ε∞ of exact exchange, in one snapshot of PET-MAD's zero-point and 300 K vibrations. The channel's edges are HSE06's at r²SCAN's lattice, with the valence edge raised as spin–orbit coupling raises r²SCAN's. The code is our DFT code, but for the channel's lattice and spin–orbit shift and the glass's ε∞, which are VASP's.", "check_against_measurements": {"summary": "This method failed its check, against internal photoemission from one group on 12 channels and photoemission from seven groups on silicon. Between channels, a change in the insulator's conduction edge over the channel's valence edge was 0.68 eV off (root mean square), where 0.5 was allowed and predicting no change gives 0.70. A change of insulator was 0.69 eV off for electrons, against 0.64, and 0.87 for holes, against 0.92. Without silica, both were about twice as far off as predicting no change. Against internal photoemission, the conduction edges of insulators other than silica lay 0.5 eV too low on silicon, on average, and 0.5 eV too high on germanium. Barriers for holes were 0.7 eV too high on average, and Al₂O₃'s and HfO₂'s on silicon 0.9 to 2.3 eV too high. Nine of the alloy channels weren't compared, SiGe among them. The channel's gap, which the barrier for electrons subtracts, is unchecked, as are the density, the permittivity and the bonds.", "properties": {}}, "caveats": ["The potential feels no long-range field, and it sets where the ions near the interface end up, and so the interface's dipole. Melting eight pairs again in r²SCAN moved their mean barriers by up to 0.7 eV, and the standard errors leave that out.", "A stack has a gap if r²SCAN gives it over 0.3 eV at its one k-point. The others are averaged in, and the mean is unsound if they are the majority.", "By our own rule, a cell is partly crystallised if its cations' strongest Bragg peak is over half a perfect crystal's. Glassy ones have 0.15 to 0.4 of it, and some lie between.", "The hybrid's gaps of these glasses can miss those of real films by about 2 eV either way. Silica's is 9.9 eV against a measured 8.9 (Afanas'ev and Stesmans, 2000)."], "this_stack": {"electron_barrier_ev": 0.453, "hole_barrier_ev": 2.533, "r2scan_gap_at_one_k_point_ev": 0.565}, "mean_of_all_stacks": {"electron_barrier_ev": 0.713, "hole_barrier_ev": 2.273, "percent_with_a_gap": 90.0}, "partly_crystallised": false, "strongest_bragg_peak_of_the_cations": 0.195, "mean_atom_of_the_channel_faces": {"bonds_to_insulator_anions": 1.938, "bonds_to_insulator_cations": 0.0, "bonds_along_the_face": 0.0, "share_with_under_four_bonds": 0.125}, "largest_force_left_ev_angstrom": 0.443, "quench_ps": 13.8, "structure_from_learned_potential": {"lattice_angstrom": [[11.361, 0.0, 0.0], [0.0, 11.361, 0.0], [0.0, 0.0, 34.587]], "sites_fractional": [["Ge", 0.0179, 0.042, 0.4087], ["Ge", 0.2317, 0.2481, 0.4204], ["Ge", 0.0602, 0.537, 0.4103], ["Ge", 0.238, 0.7515, 0.4084], ["Ge", 0.4426, 0.9474, 0.406], ["Ge", 0.7347, 0.29, 0.4261], ["Ge", 0.5129, 0.5365, 0.4088], ["Ge", 0.7358, 0.7153, 0.4175], ["Ge", 0.1402, 0.3766, 0.3678], ["Ge", 0.3612, 0.1288, 0.3739], ["Ge", 0.1225, 0.8882, 0.3685], ["Ge", 0.3712, 0.6362, 0.3666], ["Ge", 0.6246, 0.3878, 0.3701], ["Ge", 0.8594, 0.1456, 0.3726], ["Ge", 0.6312, 0.8717, 0.3757], ["Ge", 0.8843, 0.6206, 0.3728], ["Ge", 0.9989, 0.2541, 0.3298], ["Ge", 0.2519, 0.0032, 0.3278], ["Ge", 0.9973, 0.754, 0.3301], ["Ge", 0.2565, 0.5021, 0.3269], ["Ge", 0.4996, 0.2487, 0.332], ["Ge", 0.7515, 0.0027, 0.3314], ["Ge", 0.5064, 0.7554, 0.3291], ["Ge", 0.7566, 0.503, 0.3292], ["Ge", 0.125, 0.125, 0.2874], ["Ge", 0.375, 0.375, 0.2874], ["Ge", 0.125, 0.625, 0.2874], ["Ge", 0.375, 0.875, 0.2874], ["Ge", 0.625, 0.125, 0.2874], ["Ge", 0.875, 0.375, 0.2874], ["Ge", 0.625, 0.625, 0.2874], ["Ge", 0.875, 0.875, 0.2874], ["Ge", 0.0, 0.0, 0.2464], ["Ge", 0.25, 0.25, 0.2464], ["Ge", 0.0, 0.5, 0.2464], ["Ge", 0.25, 0.75, 0.2464], ["Ge", 0.5, 0.0, 0.2464], ["Ge", 0.75, 0.25, 0.2464], ["Ge", 0.5, 0.5, 0.2464], ["Ge", 0.75, 0.75, 0.2464], ["Ge", 0.125, 0.375, 0.2053], ["Ge", 0.375, 0.125, 0.2053], ["Ge", 0.125, 0.875, 0.2053], ["Ge", 0.375, 0.625, 0.2053], ["Ge", 0.625, 0.375, 0.2053], ["Ge", 0.875, 0.125, 0.2053], ["Ge", 0.625, 0.875, 0.2053], ["Ge", 0.875, 0.625, 0.2053], ["Ge", 0.0, 0.25, 0.1642], ["Ge", 0.25, 0.0, 0.1642], ["Ge", 0.0, 0.75, 0.1642], ["Ge", 0.25, 0.5, 0.1642], ["Ge", 0.5, 0.25, 0.1642], ["Ge", 0.75, 0.0, 0.1642], ["Ge", 0.5, 0.75, 0.1642], ["Ge", 0.75, 0.5, 0.1642], ["Ge", 0.125, 0.125, 0.1232], ["Ge", 0.375, 0.375, 0.1232], ["Ge", 0.125, 0.625, 0.1232], ["Ge", 0.375, 0.875, 0.1232], ["Ge", 0.625, 0.125, 0.1232], ["Ge", 0.875, 0.375, 0.1232], ["Ge", 0.625, 0.625, 0.1232], ["Ge", 0.875, 0.875, 0.1232], ["Ge", 0.0046, 0.9985, 0.0821], ["Ge", 0.2425, 0.2576, 0.0816], ["Ge", 0.9997, 0.5021, 0.0816], ["Ge", 0.2548, 0.7419, 0.083], ["Ge", 0.5019, 0.0034, 0.0802], ["Ge", 0.7569, 0.2441, 0.0789], ["Ge", 0.5099, 0.4931, 0.0823], ["Ge", 0.7419, 0.7583, 0.0829], ["Ge", 0.1198, 0.382, 0.0371], ["Ge", 0.3842, 0.1461, 0.0434], ["Ge", 0.1345, 0.871, 0.0445], ["Ge", 0.3806, 0.6162, 0.0434], ["Ge", 0.6405, 0.3784, 0.038], ["Ge", 0.8899, 0.12, 0.0365], ["Ge", 0.6316, 0.8843, 0.0365], ["Ge", 0.8669, 0.6301, 0.0459], ["Ge", 0.996, 0.2586, 0.9901], ["Ge", 0.264, 0.0048, 0.0094], ["Ge", 0.9795, 0.7687, 0.0088], ["Ge", 0.2861, 0.4724, 0.9993], ["Ge", 0.4968, 0.2747, 0.9974], ["Ge", 0.7857, 0.9805, 0.9913], ["Ge", 0.5257, 0.7205, 0.0048], ["Ge", 0.7537, 0.525, 0.9959], ["N", 0.1121, 0.8303, 0.8185], ["O", 0.317, 0.2079, 0.9151], ["Nb", 0.8858, 0.0359, 0.7415], ["O", 0.0307, 0.6617, 0.9757], ["O", 0.8498, 0.2864, 0.6562], ["O", 0.7705, 0.178, 0.7276], ["O", 0.4203, 0.1483, 0.7576], ["O", 0.8514, 0.4596, 0.6036], ["Nb", 0.1946, 0.0993, 0.9235], ["O", 0.5476, 0.293, 0.7053], ["N", 0.0566, 0.809, 0.5134], ["Nb", 0.1126, 0.491, 0.844], ["O", 0.4178, 0.4036, 0.7686], ["Nb", 0.179, 0.8513, 0.659], ["N", 0.6199, 0.6197, 0.4384], ["Nb", 0.9191, 0.8397, 0.4838], ["Nb", 0.2983, 0.151, 0.8009], ["N", 0.146, 0.3836, 0.8896], ["Nb", 0.8553, 0.5959, 0.9004], ["N", 0.2091, 0.2427, 0.7431], ["O", 0.5022, 0.5907, 0.8252], ["O", 0.3786, 0.9589, 0.9759], ["N", 0.2299, 0.5194, 0.9511], ["Nb", 0.9122, 0.6785, 0.687], ["O", 0.8479, 0.2209, 0.4556], ["N", 0.9465, 0.84, 0.5865], ["Nb", 0.4844, 0.9213, 0.8475], ["Nb", 0.9976, 0.2807, 0.4676], ["Nb", 0.7102, 0.2668, 0.6907], ["O", 0.1055, 0.2965, 0.667], ["Nb", 0.1684, 0.847, 0.8725], ["N", 0.8925, 0.2358, 0.8579], ["Nb", 0.7951, 0.8812, 0.5707], ["Nb", 0.9896, 0.7401, 0.785], ["O", 0.1901, 0.8158, 0.6055], ["N", 0.0196, 0.4173, 0.444], ["O", 0.631, 0.0085, 0.8494], ["O", 0.8091, 0.3775, 0.7958], ["O", 0.7414, 0.6969, 0.6962], ["Nb", 0.3104, 0.5982, 0.7134], ["Nb", 0.9559, 0.4614, 0.556], ["O", 0.2341, 0.6822, 0.6768], ["O", 0.9495, 0.9423, 0.4437], ["O", 0.3217, 0.895, 0.6866], ["O", 0.59, 0.4788, 0.5074], ["O", 0.4754, 0.742, 0.9571], ["O", 0.2876, 0.9667, 0.7608], ["N", 0.9191, 0.6273, 0.7396], ["O", 0.5523, 0.9956, 0.703], ["Nb", 0.3944, 0.3077, 0.7248], ["O", 0.1561, 0.0482, 0.9749], ["O", 0.4294, 0.4455, 0.4419], ["N", 0.8153, 0.7118, 0.4667], ["N", 0.3322, 0.1476, 0.6876], ["O", 0.7054, 0.7463, 0.5646], ["O", 0.2618, 0.7258, 0.8962], ["O", 0.344, 0.4345, 0.6943], ["Nb", 0.4399, 0.4375, 0.8258], ["O", 0.9355, 0.1232, 0.7848], ["N", 0.6928, 0.5787, 0.7725], ["O", 0.3502, 0.8267, 0.8275], ["N", 0.2664, 0.964, 0.8995], ["Nb", 0.665, 0.6455, 0.8191], ["Nb", 0.1566, 0.1629, 0.6924], ["N", 0.614, 0.5763, 0.6233], ["O", 0.4011, 0.2836, 0.5093], ["O", 0.0549, 0.5952, 0.5614], ["N", 0.1391, 0.6543, 0.4334], ["Nb", 0.0733, 0.7641, 0.5652], ["O", 0.4753, 0.6354, 0.6958], ["N", 0.0475, 0.8413, 0.9081], ["O", 0.1098, 0.2606, 0.9524], ["O", 0.2612, 0.5279, 0.8302], ["O", 0.0236, 0.7984, 0.6766], ["Nb", 0.734, 0.1948, 0.9341], ["Nb", 0.8849, 0.9001, 0.908], ["O", 0.5865, 0.3704, 0.8297], ["O", 0.1466, 0.0123, 0.6597], ["O", 0.4844, 0.8745, 0.8973], ["Nb", 0.7487, 0.6008, 0.5944], ["O", 0.729, 0.9815, 0.6069], ["O", 0.4005, 0.0575, 0.832], ["O", 0.0431, 0.3702, 0.5972], ["N", 0.7788, 0.0236, 0.9397], ["N", 0.0768, 0.3712, 0.8085], ["N", 0.0615, 0.1268, 0.8919], ["N", 0.3819, 0.3641, 0.974], ["Nb", 0.2971, 0.3767, 0.9183], ["O", 0.7398, 0.9944, 0.7756], ["O", 0.8161, 0.7626, 0.8094], ["O", 0.0156, 0.0977, 0.7132], ["N", 0.6121, 0.2109, 0.9676], ["O", 0.6089, 0.2501, 0.4551], ["N", 0.096, 0.1599, 0.4368], ["O", 0.5975, 0.8136, 0.8202], ["Nb", 0.9978, 0.2937, 0.9033], ["N", 0.8061, 0.7661, 0.8978], ["O", 0.9894, 0.3392, 0.5215], ["O", 0.2328, 0.7772, 0.9664], ["Nb", 0.6036, 0.6799, 0.6667], ["O", 0.3458, 0.7003, 0.7566], ["O", 0.591, 0.8351, 0.6487], ["Nb", 0.7475, 0.9212, 0.8214], ["O", 0.8237, 0.9322, 0.519], ["Nb", 0.761, 0.371, 0.8484], ["O", 0.7405, 0.4332, 0.7068], ["O", 0.7747, 0.4311, 0.4552], ["Nb", 0.1055, 0.3785, 0.7559], ["N", 0.8823, 0.9746, 0.8542], ["Nb", 0.9799, 0.1118, 0.8383], ["Nb", 0.6711, 0.9859, 0.6618], ["O", 0.6201, 0.6043, 0.9946], ["Nb", 0.1446, 0.6554, 0.9366], ["O", 0.1513, 0.1041, 0.8187], ["Nb", 0.8166, 0.4842, 0.7518], ["O", 0.1869, 0.5167, 0.7415], ["O", 0.9609, 0.3818, 0.7315], ["N", 0.808, 0.5434, 0.9468], ["N", 0.7357, 0.5441, 0.8585], ["O", 0.6877, 0.276, 0.8889], ["Nb", 0.3956, 0.0221, 0.7155], ["O", 0.4057, 0.4296, 0.8836], ["O", 0.6553, 0.1504, 0.654], ["O", 0.9826, 0.5397, 0.6656], ["N", 0.8155, 0.5417, 0.536], ["O", 0.0405, 0.6043, 0.8954], ["O", 0.9109, 0.4327, 0.8785], ["Nb", 0.9735, 0.3854, 0.645], ["Nb", 0.2515, 0.8176, 0.7819], ["O", 0.1239, 0.7484, 0.7513], ["O", 0.8932, 0.8647, 0.978], ["Nb", 0.7288, 0.5519, 0.4856], ["N", 0.3489, 0.8503, 0.4295], ["O", 0.8333, 0.6834, 0.6304], ["O", 0.9394, 0.8909, 0.7563], ["N", 0.8856, 0.2776, 0.9505], ["O", 0.8005, 0.9661, 0.691], ["Nb", 0.3595, 0.8431, 0.9376], ["O", 0.3293, 0.2872, 0.8249], ["O", 0.0054, 0.6091, 0.8172], ["Nb", 0.5028, 0.356, 0.4813]]}, "structure_after_r2scan": {"lattice_angstrom": [[11.361, 0.0, 0.0], [0.0, 11.361, 0.0], [0.0, 0.0, 34.587]], "sites_fractional": [["Ge", 0.008, 0.0462, 0.4078], ["Ge", 0.2295, 0.2483, 0.4249], ["Ge", 0.0578, 0.5322, 0.4088], ["Ge", 0.2365, 0.7479, 0.4075], ["Ge", 0.441, 0.9502, 0.4049], ["Ge", 0.7042, 0.3061, 0.4323], ["Ge", 0.5037, 0.5409, 0.4083], ["Ge", 0.7286, 0.7177, 0.4149], ["Ge", 0.1439, 0.3715, 0.3686], ["Ge", 0.3507, 0.1315, 0.3743], ["Ge", 0.1169, 0.8897, 0.369], ["Ge", 0.3705, 0.6359, 0.3638], ["Ge", 0.6158, 0.3853, 0.3708], ["Ge", 0.8561, 0.149, 0.3696], ["Ge", 0.6285, 0.8767, 0.3739], ["Ge", 0.8821, 0.6202, 0.3731], ["Ge", 0.0019, 0.2548, 0.3295], ["Ge", 0.2504, 0.0007, 0.3282], ["Ge", 0.9959, 0.7526, 0.33], ["Ge", 0.2527, 0.4994, 0.3264], ["Ge", 0.4943, 0.2431, 0.332], ["Ge", 0.7532, 0.0029, 0.3298], ["Ge", 0.5068, 0.7568, 0.3281], ["Ge", 0.7544, 0.5005, 0.3302], ["Ge", 0.125, 0.125, 0.2874], ["Ge", 0.375, 0.375, 0.2874], ["Ge", 0.125, 0.625, 0.2874], ["Ge", 0.375, 0.875, 0.2874], ["Ge", 0.625, 0.125, 0.2874], ["Ge", 0.875, 0.375, 0.2874], ["Ge", 0.625, 0.625, 0.2874], ["Ge", 0.875, 0.875, 0.2874], ["Ge", 0.0, 0.0, 0.2464], ["Ge", 0.25, 0.25, 0.2464], ["Ge", 0.0, 0.5, 0.2464], ["Ge", 0.25, 0.75, 0.2464], ["Ge", 0.5, 0.0, 0.2464], ["Ge", 0.75, 0.25, 0.2464], ["Ge", 0.5, 0.5, 0.2464], ["Ge", 0.75, 0.75, 0.2464], ["Ge", 0.125, 0.375, 0.2053], ["Ge", 0.375, 0.125, 0.2053], ["Ge", 0.125, 0.875, 0.2053], ["Ge", 0.375, 0.625, 0.2053], ["Ge", 0.625, 0.375, 0.2053], ["Ge", 0.875, 0.125, 0.2053], ["Ge", 0.625, 0.875, 0.2053], ["Ge", 0.875, 0.625, 0.2053], ["Ge", 0.0, 0.25, 0.1642], ["Ge", 0.25, 0.0, 0.1642], ["Ge", 0.0, 0.75, 0.1642], ["Ge", 0.25, 0.5, 0.1642], ["Ge", 0.5, 0.25, 0.1642], ["Ge", 0.75, 0.0, 0.1642], ["Ge", 0.5, 0.75, 0.1642], ["Ge", 0.75, 0.5, 0.1642], ["Ge", 0.125, 0.125, 0.1232], ["Ge", 0.375, 0.375, 0.1232], ["Ge", 0.125, 0.625, 0.1232], ["Ge", 0.375, 0.875, 0.1232], ["Ge", 0.625, 0.125, 0.1232], ["Ge", 0.875, 0.375, 0.1232], ["Ge", 0.625, 0.625, 0.1232], ["Ge", 0.875, 0.875, 0.1232], ["Ge", 0.003, 0.9985, 0.0818], ["Ge", 0.2431, 0.2527, 0.0815], ["Ge", 0.9995, 0.5009, 0.0819], ["Ge", 0.2535, 0.7412, 0.0826], ["Ge", 0.4974, 0.0038, 0.0809], ["Ge", 0.7525, 0.2475, 0.0787], ["Ge", 0.5043, 0.4972, 0.0825], ["Ge", 0.7445, 0.7552, 0.0839], ["Ge", 0.1163, 0.3745, 0.0381], ["Ge", 0.3717, 0.1321, 0.0403], ["Ge", 0.1272, 0.8635, 0.0433], ["Ge", 0.3734, 0.6125, 0.0409], ["Ge", 0.6274, 0.3792, 0.0382], ["Ge", 0.8829, 0.118, 0.0364], ["Ge", 0.631, 0.8841, 0.0399], ["Ge", 0.8614, 0.6225, 0.0453], ["Ge", 0.9904, 0.2522, 0.9901], ["Ge", 0.2367, 0.0006, 0.0045], ["Ge", 0.9709, 0.7637, 0.0087], ["Ge", 0.277, 0.4594, 0.9993], ["Ge", 0.4858, 0.267, 0.9992], ["Ge", 0.7776, 0.9762, 0.9932], ["Ge", 0.5252, 0.7273, 0.0091], ["Ge", 0.7344, 0.5278, 0.9965], ["N", 0.0721, 0.8037, 0.8176], ["O", 0.2794, 0.1696, 0.913], ["Nb", 0.8393, 0.0172, 0.7446], ["O", 0.019, 0.6608, 0.9737], ["O", 0.7999, 0.2782, 0.6536], ["O", 0.728, 0.1557, 0.7264], ["O", 0.375, 0.1266, 0.7517], ["O", 0.8243, 0.4455, 0.5988], ["Nb", 0.1681, 0.0484, 0.9202], ["O", 0.5028, 0.2692, 0.6998], ["N", 0.0419, 0.8059, 0.5106], ["Nb", 0.0783, 0.4717, 0.8436], ["O", 0.3856, 0.3808, 0.7661], ["Nb", 0.1236, 0.8309, 0.6576], ["N", 0.6124, 0.6246, 0.4358], ["Nb", 0.9025, 0.85, 0.4841], ["Nb", 0.2559, 0.1229, 0.7972], ["N", 0.1185, 0.3685, 0.8892], ["Nb", 0.835, 0.5796, 0.9015], ["N", 0.1625, 0.2174, 0.742], ["O", 0.4616, 0.5642, 0.8278], ["O", 0.3194, 0.9668, 0.9608], ["N", 0.2052, 0.4896, 0.952], ["Nb", 0.8591, 0.6572, 0.6881], ["O", 0.8252, 0.2239, 0.4514], ["N", 0.9083, 0.7859, 0.5815], ["Nb", 0.431, 0.8885, 0.8482], ["Nb", 0.9776, 0.2798, 0.4647], ["Nb", 0.668, 0.2426, 0.6886], ["O", 0.0515, 0.2754, 0.6675], ["Nb", 0.1498, 0.8213, 0.8689], ["N", 0.8623, 0.2177, 0.8601], ["Nb", 0.7658, 0.8571, 0.5685], ["Nb", 0.9424, 0.7197, 0.7871], ["O", 0.1489, 0.8046, 0.6043], ["N", 0.0063, 0.4176, 0.443], ["O", 0.5766, 0.9758, 0.8547], ["O", 0.7688, 0.354, 0.7977], ["O", 0.6863, 0.6561, 0.6957], ["Nb", 0.2632, 0.573, 0.7079], ["Nb", 0.9445, 0.4503, 0.5537], ["O", 0.1768, 0.6531, 0.6732], ["O", 0.9359, 0.9516, 0.4442], ["O", 0.2639, 0.8669, 0.6854], ["O", 0.5761, 0.5109, 0.5097], ["O", 0.4758, 0.7918, 0.9653], ["O", 0.2367, 0.9484, 0.757], ["N", 0.8691, 0.6084, 0.7405], ["O", 0.4983, 0.9687, 0.6963], ["Nb", 0.3565, 0.2878, 0.7237], ["O", 0.1143, 0.038, 0.9736], ["O", 0.4136, 0.4645, 0.4434], ["N", 0.8039, 0.7224, 0.4652], ["N", 0.2769, 0.1184, 0.6821], ["O", 0.6713, 0.7272, 0.559], ["O", 0.2369, 0.6998, 0.8956], ["O", 0.2916, 0.4054, 0.6921], ["Nb", 0.404, 0.4085, 0.8272], ["O", 0.8945, 0.1034, 0.7864], ["N", 0.6499, 0.5596, 0.775], ["O", 0.3058, 0.7971, 0.8219], ["N", 0.268, 0.9353, 0.8876], ["Nb", 0.6215, 0.6246, 0.8216], ["Nb", 0.1062, 0.1416, 0.6923], ["N", 0.5785, 0.5465, 0.6163], ["O", 0.3769, 0.3288, 0.5168], ["O", 0.054, 0.5766, 0.5558], ["N", 0.1435, 0.6448, 0.4319], ["Nb", 0.0515, 0.7452, 0.5607], ["O", 0.4233, 0.605, 0.6863], ["N", 0.0436, 0.8683, 0.9072], ["O", 0.1001, 0.251, 0.9512], ["O", 0.2266, 0.5056, 0.8293], ["O", 0.9687, 0.7767, 0.6764], ["Nb", 0.7193, 0.1852, 0.9359], ["Nb", 0.8685, 0.8937, 0.9108], ["O", 0.5506, 0.3482, 0.831], ["O", 0.0889, 0.9888, 0.6587], ["O", 0.4539, 0.7925, 0.8911], ["Nb", 0.7169, 0.5828, 0.5902], ["O", 0.7111, 0.9485, 0.6092], ["O", 0.3636, 0.0263, 0.8228], ["O", 0.0186, 0.3624, 0.5975], ["N", 0.7627, 0.0152, 0.9413], ["N", 0.041, 0.351, 0.8085], ["N", 0.0369, 0.1082, 0.8911], ["N", 0.3666, 0.347, 0.9731], ["Nb", 0.2647, 0.3365, 0.9212], ["O", 0.6908, 0.9799, 0.7794], ["O", 0.7722, 0.7449, 0.8137], ["O", 0.9676, 0.0706, 0.7143], ["N", 0.6052, 0.1997, 0.9716], ["O", 0.5862, 0.2718, 0.4651], ["N", 0.083, 0.1634, 0.4365], ["O", 0.5521, 0.7911, 0.8187], ["Nb", 0.9781, 0.2759, 0.9035], ["N", 0.803, 0.7506, 0.9043], ["O", 0.9718, 0.3265, 0.5201], ["O", 0.2387, 0.7367, 0.9662], ["Nb", 0.5606, 0.6474, 0.6605], ["O", 0.2974, 0.6818, 0.7495], ["O", 0.5538, 0.8048, 0.6451], ["Nb", 0.6993, 0.9033, 0.8247], ["O", 0.7985, 0.9303, 0.5203], ["Nb", 0.7335, 0.3589, 0.8514], ["O", 0.6919, 0.4046, 0.7103], ["O", 0.7591, 0.4403, 0.4565], ["Nb", 0.0654, 0.3582, 0.7558], ["N", 0.8371, 0.9581, 0.8563], ["Nb", 0.9431, 0.0902, 0.8406], ["Nb", 0.6329, 0.9547, 0.6607], ["O", 0.6203, 0.6281, 0.9866], ["Nb", 0.1315, 0.6276, 0.9365], ["O", 0.1112, 0.0773, 0.8174], ["Nb", 0.77, 0.46, 0.7538], ["O", 0.1446, 0.4969, 0.7407], ["O", 0.9165, 0.3647, 0.7348], ["N", 0.7986, 0.5216, 0.9483], ["N", 0.7053, 0.5301, 0.8618], ["O", 0.6603, 0.27, 0.8922], ["Nb", 0.3442, 0.9991, 0.7111], ["O", 0.3656, 0.3893, 0.883], ["O", 0.622, 0.1194, 0.6532], ["O", 0.9316, 0.5179, 0.6667], ["N", 0.8101, 0.5392, 0.5335], ["O", 0.0196, 0.5976, 0.8944], ["O", 0.8898, 0.4176, 0.8773], ["Nb", 0.9305, 0.3714, 0.6426], ["Nb", 0.2038, 0.7953, 0.7763], ["O", 0.0713, 0.7303, 0.7499], ["O", 0.886, 0.8629, 0.9787], ["Nb", 0.7183, 0.5675, 0.486], ["N", 0.3585, 0.8374, 0.4254], ["O", 0.7828, 0.6645, 0.6302], ["O", 0.8887, 0.8709, 0.7597], ["N", 0.8747, 0.2642, 0.951], ["O", 0.7496, 0.9334, 0.695], ["Nb", 0.3464, 0.8173, 0.9347], ["O", 0.2944, 0.2601, 0.8204], ["O", 0.9621, 0.5857, 0.8173], ["Nb", 0.4808, 0.3876, 0.4865]]}, "definitions": "The barrier for holes is the channel's valence edge less the insulator's, and that for electrons is the insulator's conduction edge less the channel's. By our own rule, the glass's valence edge passes over one filled level for every 20 anions, which in oxides usually puts it 0.2 to 0.7 eV under the highest, and with nitrogen can put it further. Its conduction edge passes over up to as many empty levels that are spread over fewer than ten atoms.", "run_times": ["r²SCAN and HSE06 on the channel's crystal in our DFT code (8 atoms): 44 s on 16 vCPUs (Intel Xeon).", "melt, quench and vibrations of the glass with PET-MAD, 6 runs (102 atoms): 967 to 1,585 s each on 4 vCPUs (AMD EPYC, Intel Xeon).", "r²SCAN relaxation of the glass in our DFT code, 6 runs (102 atoms): 136 to 446 s each on 16 vCPUs (AMD EPYC).", "levels of the glass in our DFT code, once with HSE06 and twice with dielectric-dependent PBE0, 6 runs (102 atoms): 248 to 392 s each on 16 vCPUs (AMD EPYC).", "melt and quench of the insulator on the channel with PET-MAD, 10 runs (229 atoms): 573 to 1,327 s each on 16 vCPUs (AMD EPYC, Intel Xeon).", "r²SCAN relaxation of the stack in our DFT code, 10 runs (229 atoms): 248 to 500 s each on 16 vCPUs (AMD EPYC)."]}